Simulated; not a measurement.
{"formula": "Sm9Sb5O5", "space_group": "P4/n", "property": "plasma frequency and Fermi velocity", "method": {"name": "r²SCAN", "program": "Our DFT code and BoltzTraP2 26.3.1", "known_error": "In our tests on 28 metals, its plasma frequencies missed the measured ones by 13% in the median and were mostly too high, most of all in the magnets Fe and FeSn, at 1.7 and 2.6 times the measured."}, "notes": ["BoltzTraP2 interpolated the bands from 4890 irreducible k-points. The sums over the Fermi surface are at 300 K, without spin–orbit coupling. The plasma frequency is Drude's, unscreened. All electrons are taken to have one mean free path λ, which isn't calculated. Correlations that make electrons heavier are left out.", "The remaining notes are on the crystal's structure and ground state.", "Sm is calculated as trivalent, with its 4f electrons held in the core, so their moment and levels are left out. Its PAW file is pslibrary's, regenerated with an added f projector that was set by agreement with VASP.", "The ground state's values with spin–orbit coupling are our DFT code's without it, plus the changes that VASP finds in r²SCAN, since our DFT code can't add it with our PAW files that hold 4f electrons in the core."], "values": {"plasma_frequency_eV": 2.14, "rms_fermi_velocity_1e5_m_per_s": 4.13, "resistivity_times_mean_free_path_1e-16_ohm_m2": 48.2, "lowest_plasma_frequency_eV": 1.08, "highest_plasma_frequency_eV": 2.51, "resistivity_times_mean_free_path_along_best_axis_1e-16_ohm_m2": 36.2, "resistivity_times_mean_free_path_along_worst_axis_1e-16_ohm_m2": 143}, "structure": {"origin_choice": 2, "cell": {"a": 10.069, "c": 9.069}, "sites": [["Sm", "2c", 0.25, 0.25, 0.1701], ["Sm", "8g", 0.0238, 0.1679, 0.5013], ["Sm", "8g", 0.0454, 0.6464, 0.1572], ["Sb", "2c", 0.25, 0.25, 0.8168], ["Sb", "8g", 0.0537, 0.6536, 0.8007], ["O", "2c", 0.25, 0.25, 0.4339], ["O", "8g", 0.0248, 0.6295, 0.4116]], "relaxed_in": "r²SCAN", "starting_structure": "a measured one from the Crystallography Open Database"}, "ground_state": {"method": "r²SCAN", "program": "our DFT code", "energy_above_hull_meV_per_atom": 0, "magnetic_order_without_4f_moments": "none"}, "notes_on_the_results": {"notes": ["The plasma frequency is 2.51 eV in the ab plane and 1.08 along c, with a root mean square of 2.14. On their own k-mesh, these sums have 0.25 states per eV and atom at the Fermi level.", "The resistivity times λ is 36.2 × 10⁻¹⁶ Ω m² in the ab plane and 143 along c, with a harmonic mean of 48.2."]}, "run_times": {"this_property": ["Our DFT code, r²SCAN single point with band energies, 18 runs (38 atoms, 54 k-points): from 33 s (bands at 20 k-points) to 6.0 min (bands at 978 k-points) on 16 vCPUs (AMD EPYC), summing to 67 min.", "BoltzTraP2, band interpolation and Boltzmann transport, 6 runs (38 atoms, 7 bands): from 2 s (20 irreducible k-points) to 15 s (1,723 irreducible k-points) on 4 vCPUs (Intel Xeon), summing to 28 s.", "BoltzTraP2, band interpolation and Boltzmann transport (38 atoms, 7 bands, 4,890 irreducible k-points): 82 s on 32 vCPUs (AMD EPYC).", "Together these used 19 vCPU-hours."]}}